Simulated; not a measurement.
{"title": "Diffusion of Al through NiSi, by Si vacancies", "series": ["Al in silicides, on a non-metal's site", "Guests in NiSi, on the Si site"], "method": "Plane-wave PAW DFT in our DFT code, in a neutral periodic cell of the ideal crystal, of fixed size, at 0 K, with no zero-point energy or spin–orbit coupling. The learned potential PET-MAD-S 1.6 proposed starting structures, and gives none of the values. r²SCAN relaxed them with quicker settings: a 2×2×2 k-mesh, a smearing of 0.2 eV, coarser grids, larger cores for a host's late metals, and plane waves that fade out around 390 eV. r²SCAN's energies are single points at those structures, on a 6×6×6 mesh (interpolated from a coarser one) with that cutoff at 510 eV and a search for lower electronic and magnetic states, and are extrapolated from a smearing of 0.1 eV to none. PBEsol, RPBE and optB86b-vdW gave single points on the coarse mesh, with spin only where r²SCAN has moments and with those structures stretched to each one's own lattice, and take r²SCAN's correction for the mesh.", "search": "The potential found 18 forms and tried 88 paths between them. r²SCAN then made 18 relaxations, screened the saddles that could matter by single points, and made 20 climbing-image elastic bands, from bent starts. No saddle's vibrations were calculated. The search allows one vacancy, within 4.8 Å of the guest, and at most one host atom on a wrong site, so it leaves out clusters of vacancies. This is diffusion through the perfect lattice, while in a real film grain boundaries are often much faster.", "definitions": "The migration barrier is the highest saddle of the lowest path found on which the guest can travel without end, over the defect's lowest form. The pair has to travel as a whole, so the vacancy must also get round the guest, or leave it and come back. A binding energy is positive where the two attract. The activation energies are the highest saddle over the lone guest on its site, with and without the cost of making the vacancy, and hold at low temperature while few guests are paired. But where a vacancy costs less than the binding energy, most guests on these sites are paired in equilibrium, so the one with equilibrium vacancies counts from the pair, and equals the migration barrier. Clusters aren't allowed for. A guest that prefers another sort of site has to pay that difference too. A removed host atom goes to a reservoir at either of two limits. Each is where the host meets that pure element (face-centred cubic Ni; diamond-cubic Si) or, if that comes first, where the other element's vacancies cost nothing. Each method has its own limits, which are named as in r²SCAN. These are outer bounds, which ignore antisites, the host's other compounds and any that the guest would form. A relaxation volume is by how much the defect would swell the crystal at a fixed shape (which the bulk modulus also assumes), and directions are on the conventional cell's three axes.", "known_errors": "Against measurements, the main method's activation energies with equilibrium vacancies, taken at a pure element's chemical potential or midway between the two and not at these records' narrower limits, were 51% off on average (2.25 eV, and at worst 101% too high, for Mo in MoSi₂) for 10 cases in TiC, ZrC, NbC, NiAl, MoSi₂, TiSi₂, CoSi₂ and TiN, and 9 were too high. That misses our mark for the values. The other functionals erred alike. The cell's size and the search's limits explain a part. The rest, which wasn't tested, is probably that real samples are off stoichiometry, and diffuse by clusters of defects or along boundaries. So diffusion in a real film may be many decades faster. The barrier wasn't checked apart from the other terms. In tests, a final mesh 1.6 times as dense moved 9 barriers by 0.01 eV on average (0.4% of their size, and 0.03 eV at most), and 21 vacancies' formation energies by 0.03 eV on average (1.4% of their size, and 0.13 eV at most). Cells of twice the size moved 14 barriers by 0.09 eV on average (3.0% of their size, and 0.39 eV at most), and 12 vacancies' formation energies by 0.07 eV on average (2.3% of their size, and 0.29 eV at most). VASP in our DFT code's place moved 7 barriers by 0.01 eV on average (0.3% of their size, and 0.02 eV at most), and 4 vacancies' formation energies by 0.01 eV on average (0.3% of their size, and 0.02 eV at most). The search can miss a lower path or form. Of 53 routes that a test searched again, twice as hard and with other potentials, 4 ended with a saddle or a resting form over 0.1 eV lower, and 2 with one that much higher, by up to 23% of the barrier. Binding energies are less sure in proportion. The denser mesh moved 7 of them by 0.03 eV on average (9% of their size, and 0.06 eV at most), and the larger cells moved 10 by 0.04 eV (10%, and 0.14 eV at most).", "doubts": ["Some of these results are doubtful; see the notes after them."], "host": {"name": "NiSi", "structure": "MnP type", "space_group": "Pnma (62)", "r²SCAN lattice constants, Å": [5.113, 3.343, 5.57], "r²SCAN bulk modulus, GPa": 182, "supercell": "96 sites, at least 11.14 Å from their images", "formation energy, eV per atom": {"r²SCAN": -0.47, "PBEsol": -0.59, "RPBE": -0.46, "optB86b-vdW": -0.49}, "r²SCAN mean Bader charges, e": {"Ni": -0.53, "Si": 0.53}, "r²SCAN chemical potentials, in eV from the pure elements'": {"Ni-rich": {"Ni": 0.0, "Si": -0.95}, "Si-rich": {"Ni": -0.95, "Si": 0.0}}}, "values": {"migration barrier, eV": {"r²SCAN": 1.43, "PBEsol": 1.45, "RPBE": 1.32, "optB86b-vdW": 1.42}, "vacancy's formation energy, eV": {"against pure Si": {"r²SCAN": 1.65, "PBEsol": 2.08, "RPBE": 1.49, "optB86b-vdW": 1.74}, "Ni-rich": {"r²SCAN": 0.7, "PBEsol": 0.9, "RPBE": 0.56, "optB86b-vdW": 0.76}, "Si-rich": {"r²SCAN": 1.65, "PBEsol": 2.08, "RPBE": 1.49, "optB86b-vdW": 1.74}}, "activation energy with equilibrium vacancies, eV": {"Ni-rich": {"r²SCAN": 2.19, "PBEsol": 2.39, "RPBE": 1.95, "optB86b-vdW": 2.24}, "Si-rich": {"r²SCAN": 3.14, "PBEsol": 3.57, "RPBE": 2.88, "optB86b-vdW": 3.22}}, "binding energy of the lowest pair, eV": {"r²SCAN": -0.06, "PBEsol": -0.04, "RPBE": -0.07, "optB86b-vdW": -0.05}, "activation energy at a fixed concentration of vacancies, eV": {"r²SCAN": 1.49, "PBEsol": 1.49, "RPBE": 1.39, "optB86b-vdW": 1.48}, "r²SCAN binding energy of a pair 4.6 Å apart, eV": -0.06, "the path's highest hop that moves the guest": {"in which": "the guest moves 2.3 Å", "its top over the lowest pair, eV": {"r²SCAN": 0.59, "PBEsol": 0.59, "RPBE": 0.52, "optB86b-vdW": 0.58}}, "directions": "That barrier is for travel along [0 1 0] or any equivalent. A vacancy that goes further than 4.8 Å from the guest wasn't tried, and might open more directions at that barrier.", "migration barrier in all three dimensions (an upper bound), eV": {"r²SCAN": 1.55, "PBEsol": 1.73, "RPBE": 1.44, "optB86b-vdW": 1.55}, "agreement": "r²SCAN, PBEsol, RPBE and optB86b-vdW put the migration barrier from 1.32 to 1.45 eV, a spread of 9% of r²SCAN's value."}, "rates": {"about": "Each is log₁₀ of a rate in s⁻¹, as ν exp(−E/kT) with that functional's energy. ν is 4.7 THz, the frequency in a sine-shaped well of the limiting hop's r²SCAN height, length and mass. That leaves out the entropy and the number of equivalent hops, which can add two or more decades, and an error of 0.1 eV is 0.75 decades at 400 °C.", "one pair's passages over the highest saddle": {"100 °C": {"r²SCAN": -6.6, "PBEsol": -6.9, "RPBE": -5.2, "optB86b-vdW": -6.6}, "400 °C": {"r²SCAN": 2.0, "PBEsol": 1.8, "RPBE": 2.8, "optB86b-vdW": 2.0}, "800 °C": {"r²SCAN": 6.0, "PBEsol": 5.9, "RPBE": 6.5, "optB86b-vdW": 6.0}}}, "the lowest form, in r²SCAN": {"form": "The guest is on a site of Si, 0.13 Å from its centre. Empty site: Si (4.5 Å from the guest).", "guest's nearest atoms' distances, Å": {"Ni": [2.36, 2.37, 2.38, 2.43, 2.45, 2.48], "Si": [2.67, 2.7, 3.04, 3.05]}, "guest's Bader charge, e": 1.99, "guest's Bader volume, Å³": 5.7, "guest's moment, μB": 0.0, "relaxation volume, Å³": -4.1, "atoms around the guest (x y z from it, Å)": "Ni 1.04 -1.74 -1.21; Ni 0.98 1.80 -1.18; Ni -1.72 0.02 1.65; Ni -1.66 -1.71 -0.47; Ni -1.64 1.76 -0.48; Ni 0.89 0.02 2.31; Si 1.84 -1.65 1.00; Si 1.80 1.72 1.04; Si 2.52 0.00 -1.70; Si -2.54 0.02 -1.70; Si -0.70 -1.67 -2.63; Si -0.72 1.72 -2.65; Si 0.03 -3.30 0.07; Ni 0.87 0.03 -3.24; Si -0.01 3.38 0.13; Si -0.71 -1.63 2.89; Si -0.71 1.69 2.87"}, "the highest saddle, in r²SCAN": {"on a hop in which": "an atom of Si moves 3.2 Å", "that atom's nearest atoms' distances, Å": {"Ni": [2.16, 2.17, 2.19, 2.32], "Si": [2.29], "Al": [2.55]}, "guest's nearest atoms' distances, Å": {"Ni": [2.31, 2.37, 2.39, 2.41, 2.48, 2.5], "Si": [2.55, 2.63, 2.96]}, "guest's Bader charge, e": 2.04, "guest's Bader volume, Å³": 5.4, "guest's moment, μB": 0.0, "relaxation volume, Å³": 0.8, "atoms around the guest (x y z from it, Å)": "Ni 1.01 1.70 -1.19; Ni -1.72 -0.16 1.63; Ni 0.97 -1.87 -1.13; Ni -1.63 1.70 -0.49; Ni 0.90 -0.10 2.31; Ni -1.71 -1.76 -0.49; Si -0.13 -2.40 0.85; Si 1.83 1.58 1.05; Si 2.05 -1.76 1.21; Si 2.51 -0.11 -1.69; Si -2.54 -0.03 -1.70; Si -0.71 1.63 -2.66; Si -0.71 -1.78 -2.64; Si 0.02 3.27 0.15; Si -0.70 1.50 2.87; Ni 0.87 -0.08 -3.23"}, "path": {"about": "Energies here are r²SCAN's with the quicker settings, over form A, which is the lowest with the final ones. These hops can be repeated without end, and each round advances the guest by 1.67 Å along [0 1 0] on average.", "forms": {"A": {"energy, eV": 0.0, "form": "The guest is on a site of Si, 0.13 Å from its centre. Empty site: Si (4.5 Å from the guest)."}, "B": {"energy, eV": 0.04, "form": "The guest is on a site of Si, 0.19 Å from its centre. Empty site: Si (2.5 Å from the guest)."}, "C": {"energy, eV": 0.12, "form": "The guest is on a site of Si, 0.11 Å from its centre. Empty site: Si (3.3 Å from the guest)."}, "D": {"energy, eV": 0.08, "form": "The guest is on a site of Si, 0.06 Å from its centre. Empty site: Si (3.4 Å from the guest)."}, "E": {"energy, eV": 0.04, "form": "The guest is on a site of Si, 0.11 Å from its centre. Empty site: Si (4.6 Å from the guest)."}}, "hops": [{"from": "B", "to": "C", "in which": "an atom of Si moves 2.38 Å", "top, eV": 1.02}, {"from": "C", "to": "D", "in which": "an atom of Si moves 3.2 Å", "top, eV": 1.42}, {"from": "D", "to": "E", "in which": "an atom of Si moves 2.44 Å", "top, eV": 1.06}, {"from": "E", "to": "D", "in which": "an atom of Si moves 2.44 Å", "top, eV": 1.06}, {"from": "D", "to": "C", "in which": "an atom of Si moves 3.2 Å", "top, eV": 1.42}, {"from": "C", "to": "B", "in which": "an atom of Si moves 2.38 Å", "top, eV": 1.02}, {"from": "B", "to": "B", "in which": "the guest moves 2.3 Å", "top, eV": 0.58}]}, "notes_on_the_results": {"doubts": ["A host atom's hop limits the path, and atoms can take wrong sites well under its top. Cycles with two host atoms on wrong sites weren't tried, so the barrier is an upper bound."]}, "run_times": ["r²SCAN relaxation of the perfect supercell, in our DFT code (96 atoms): 26 s on 16 vCPUs (AMD EPYC).", "r²SCAN single points at the full cutoff, on the fine mesh with a search for lower electronic states, and on the coarse mesh, in our DFT code, 11 runs (95 to 96 atoms): 748 to 1,167 s each on 16 vCPUs (AMD EPYC, Intel Xeon).", "single points in PBEsol, RPBE, optB86b-vdW, in our DFT code, 4 runs (95 to 96 atoms): 66 to 943 s each on 8 vCPUs (AMD EPYC).", "relaxations of a reference crystal or molecule in each functional, in our DFT code, 8 runs (1 to 8 atoms): 4 to 66 s each on 8 vCPUs (AMD EPYC).", "a search for forms and paths with the learned potential PET-MAD-S 1.6, which only proposes structures (95 atoms): 675 s on 8 vCPUs (Intel Xeon).", "a stretch of the search for the lowest path, which is many r²SCAN relaxations and elastic bands, in our DFT code (95 atoms): 2,585 s on 16 vCPUs (AMD EPYC).", "a search for single sites' forms with the learned potential PET-MAD-S 1.6, which only proposes structures, 2 runs (95 to 96 atoms): 48 to 268 s each on 4 vCPUs (Intel Xeon).", "r²SCAN relaxations of one site, in our DFT code, 2 runs (95 to 96 atoms): 37 to 129 s each on 8 vCPUs (AMD EPYC)."]}